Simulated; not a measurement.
{"formula": "ZnCO3", "space_group": "R-3c", "property": "relaxed structure and ground state", "method": {"name": "optB86b-vdW", "program": "VASP 6.6.1", "in_general": "The crystal is relaxed with density functional theory in VASP, a plane-wave PAW code, using optB86b-vdW, a nonlocal van der Waals functional, with spin. DFT starts from a learned potential's guess (PET-MAD or PET-OMat) where that lies near the starting structure, and from the starting structure too where the guess goes far. A few collinear magnetic orders are tried wherever a moment survives, and the relaxation keeps the starting symmetry unless such an order lowers it. All this is at 0 K, for perfectly ordered crystals, without zero-point energy, spin–orbit coupling or a Hubbard U. VASP gives the energies, forces and stresses, and our own optimiser moves the atoms and the cell, with the stress corrected for the finite cutoff."}, "structure": {"cell": {"a": 4.682, "c": 14.958}, "sites": [["Zn", "6b", 0, 0, 0], ["C", "6a", 0, 0, 0.25], ["O", "18e", 0.2765, 0, 0.25]], "relaxed_in": "optB86b-vdW", "starting_structure": "a measured one from the Crystallography Open Database", "before_relaxation": {"space_group": "R-3c", "cell": {"a": 4.653, "c": 15.025}, "sites": [["Zn", "6b", 0, 0, 0], ["C", "6a", 0, 0, 0.25], ["O", "18e", 0.2764, 0, 0.25]]}}, "values": {"volume_Å3_per_atom": 9.46, "density_g_per_cm3": 4.4, "formation_energy_eV_per_atom": -1.539, "band_gap_eV": 3.69, "least_direct_gap_eV": 4.63, "magnetic_order": "none"}, "measured": ["Measured at an unlisted temperature: a = 4.653 Å and c = 15.025 Å (American Mineralogist 46, 1283, 1961; COD 9000099). The relaxed volume is 0.8% larger. In the measured cell, the relaxed fractional coordinates put every atom within 0.01 Å of its measured place."], "notes_on_the_results": {"notes": ["Relaxed ZnCO₃: space group R-3c, 10 atoms in the primitive cell, 9.46 Å³ per atom, 4.40 g/cm³", "Neighbours: Zn has 6 O at 2.12 Å [ZnO₆ octahedron]. C has 3 O at 1.29 Å. O has 1 C at 1.29 Å and 2 Zn at 2.12 Å. The shortest Zn–Zn distance is 3.68 Å.", "Formation energy: −1.539 eV per atom, from hcp Zn (space group P6_3/mmc), graphite (space group P6_3/mmc) and O₂ molecules.", "Magnetism: no moments survive from a start with parallel spins.", "Band gap (optB86b-vdW): 3.69 eV, indirect, from the zone-boundary point k = (0, 0.5, 1) to a point near k = (0, 0, 1). The least direct gap is 4.63 eV, at a point near k = (0, 0, 0.61). Here k is in the reciprocal axes of the conventional cell."]}, "run_times": {"this_calculation": ["VASP, optB86b-vdW single point, 2 runs (10 atoms): 31 s (4×4×4 k-mesh, spin-polarised, light settings) and 39 s (200 k-points) on 16 vCPUs (Intel Xeon).", "The learned potential PET-OMat, finite-difference Hessian to precondition DFT's relaxation (10 atoms): 16 s on 4 vCPUs (AMD EPYC).", "VASP, optB86b-vdW relaxation (10 atoms, 4×4×4 k-mesh, 3 steps): 58 s on 16 vCPUs (Intel Xeon).", "VASP, optB86b-vdW single point with band energies (10 atoms, 108 k-points, bands at 137 k-points): 69 s on 16 vCPUs (Intel Xeon).", "Together these used 54 vCPU-minutes."]}}